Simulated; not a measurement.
{"series": "Exchange of hydroxide, oxide or water for HSO₃⁻, and a proton, to give M(IV) with 1 × sulfite, at a net charge of 0", "what_changes": "the element M", "about": "These values are gathered from the members' own records, and the series may have further members that aren't given here. A pair of members is compared in the methods that have both. The methods disagree on it if two put it in opposite orders, each by more than any stated margin, and it's otherwise too close to tell if one is within that margin. Signs are counted likewise. A percentage is null where the mean size is within the margin. Agreement between methods doesn't show that they're right.", "quantities": [{"quantity": "log₁₀ K of exchange, with 12 outer waters", "methods_and_checks": ["Single points in def2-TZVPD and SMD water, with any CCSD(T) in a local approximation (DLPNO) and near its basis limit, on B3LYP-D4's structures and vibrations of the lowest forms that a learned potential proposed, at 25 °C. Any CCSD(T) has ωB97M-V's outer waters. All methods share their arrangements, which scatter by about 6 kJ/mol a solute, so small differences between members may be chance. We found too few measured constants of this sort to check it. As a rough guide, this is the check of our binding constants. Against 553 binding constants that were measured, or follow from measured constants, ωB97M-V's values with 12 outer waters were 2.5 powers of ten off on average (50% of their mean size), with a mean error of +1.8.", {"for": ["Ti"], "about": "The local approximation can err more for a metal's oxo ions than for other species. On seven such reactions it was within 0.04 eV of canonical CCSD(T) for four, and off by 1.0, 2.2 and 2.3 powers of ten for the rest, the last being for HMnO₄'s pKa with no outer waters, which it puts at −2.0 against the canonical −4.3 (about 50% off)."}], "members": [{"member": "Ti", "note": "[Ti(OH)₄(H₂O)₂] + HSO₃⁻ + H⁺ ⇌ [Ti(SO₃)(OH)₂(H₂O)₂] + 2 H₂O.", "ωB97M-V": 8.6, "PBE0-D3(BJ)": 8.5, "r²SCAN-D4": 6.7, "CCSD(T)": 11.8}, {"member": "Zr", "note": "[Zr(OH)₄(H₂O)₂] + HSO₃⁻ + H⁺ ⇌ [Zr(SO₃)(OH)₂(H₂O)₄].", "ωB97M-V": 11.7, "PBE0-D3(BJ)": 7.1, "r²SCAN-D4": 8.0, "CCSD(T)": 12.7}, {"member": "Hf", "note": "[Hf(OH)₄(H₂O)₂] + HSO₃⁻ + H⁺ ⇌ [Hf(SO₃)(OH)₂(H₂O)₃] + H₂O.", "ωB97M-V": 9.4, "PBE0-D3(BJ)": 7.2, "r²SCAN-D4": 7.0, "CCSD(T)": 10.4}], "agreement": {"margin": 0.5, "all methods": {"on_each_member's_sign": {"agree": 3, "disagree": 0}, "on_each_pair's_order": {"agree": 0, "disagree": 2, "too_close_to_tell": 1}}, "PBE0-D3(BJ) against ωB97M-V": {"on_each_member's_sign": {"agree": 3, "disagree": 0}, "on_each_pair's_order": {"agree": 0, "disagree": 2, "too_close_to_tell": 1}, "mean_difference": -2.3, "mean_absolute_difference_as_percent_of_the_mean_size": 23.2, "mean_absolute_difference_in_changes_between_members_as_percent_of_their_mean_size": 145.2}, "r²SCAN-D4 against ωB97M-V": {"on_each_member's_sign": {"agree": 3, "disagree": 0}, "on_each_pair's_order": {"agree": 2, "disagree": 0, "too_close_to_tell": 1}, "mean_difference": -2.67, "mean_absolute_difference_as_percent_of_the_mean_size": 26.9, "mean_absolute_difference_in_changes_between_members_as_percent_of_their_mean_size": 58.1}, "CCSD(T) against ωB97M-V": {"on_each_member's_sign": {"agree": 3, "disagree": 0}, "on_each_pair's_order": {"agree": 2, "disagree": 1}, "mean_difference": 1.73, "mean_absolute_difference_as_percent_of_the_mean_size": 17.5, "mean_absolute_difference_in_changes_between_members_as_percent_of_their_mean_size": 71.0}}}, {"quantity": "log₁₀ K of exchange, with no outer waters", "methods_and_checks": ["Single points in def2-TZVPD and SMD water, with any CCSD(T) in a local approximation (DLPNO) and near its basis limit, on B3LYP-D4's structures and vibrations of the lowest forms that a learned potential proposed, at 25 °C. Each species' form was chosen by ωB97M-V, allowing for outer waters, and so needn't be its lowest without them, or in another method. We found too few measured constants of this sort to check it. As a rough guide, this is the check of our binding constants. Against 553 binding constants that were measured, or follow from measured constants, ωB97M-V's values with no outer waters were 9.3 powers of ten off on average (185% of their mean size), with a mean error of +9.3.", {"for": ["Ti"], "about": "The local approximation can err more for a metal's oxo ions than for other species. On seven such reactions it was within 0.04 eV of canonical CCSD(T) for four, and off by 1.0, 2.2 and 2.3 powers of ten for the rest, the last being for HMnO₄'s pKa with no outer waters, which it puts at −2.0 against the canonical −4.3 (about 50% off)."}], "members": [{"member": "Ti", "note": "[Ti(OH)₄(H₂O)₂] + HSO₃⁻ + H⁺ ⇌ [Ti(SO₃)(OH)₂(H₂O)₂] + 2 H₂O.", "ωB97M-V": 8.7, "PBE0-D3(BJ)": 11.5, "r²SCAN-D4": 9.7, "LC-ωPBE-D3(BJ)": 12.4, "CCSD(T)": 13.5}, {"member": "Zr", "note": "[Zr(OH)₄(H₂O)₂] + HSO₃⁻ + H⁺ ⇌ [Zr(SO₃)(OH)₂(H₂O)₄].", "ωB97M-V": 6.1, "PBE0-D3(BJ)": 6.6, "r²SCAN-D4": 6.9, "LC-ωPBE-D3(BJ)": 7.9, "CCSD(T)": 8.7}, {"member": "Hf", "note": "[Hf(OH)₄(H₂O)₂] + HSO₃⁻ + H⁺ ⇌ [Hf(SO₃)(OH)₂(H₂O)₃] + H₂O.", "ωB97M-V": 8.7, "PBE0-D3(BJ)": 10.1, "r²SCAN-D4": 9.1, "LC-ωPBE-D3(BJ)": 11.5, "CCSD(T)": 11.4}], "agreement": {"margin": 0.5, "all methods": {"on_each_member's_sign": {"agree": 3, "disagree": 0}, "on_each_pair's_order": {"agree": 2, "disagree": 0, "too_close_to_tell": 1}}, "PBE0-D3(BJ) against ωB97M-V": {"on_each_member's_sign": {"agree": 3, "disagree": 0}, "on_each_pair's_order": {"agree": 2, "disagree": 0, "too_close_to_tell": 1}, "mean_difference": 1.57, "mean_absolute_difference_as_percent_of_the_mean_size": 20.0, "mean_absolute_difference_in_changes_between_members_as_percent_of_their_mean_size": 88.5}, "r²SCAN-D4 against ωB97M-V": {"on_each_member's_sign": {"agree": 3, "disagree": 0}, "on_each_pair's_order": {"agree": 2, "disagree": 0, "too_close_to_tell": 1}, "mean_difference": 0.733, "mean_absolute_difference_as_percent_of_the_mean_size": 9.4, "mean_absolute_difference_in_changes_between_members_as_percent_of_their_mean_size": 23.1}, "LC-ωPBE-D3(BJ) against ωB97M-V": {"on_each_member's_sign": {"agree": 3, "disagree": 0}, "on_each_pair's_order": {"agree": 2, "disagree": 0, "too_close_to_tell": 1}, "mean_difference": 2.77, "mean_absolute_difference_as_percent_of_the_mean_size": 35.3, "mean_absolute_difference_in_changes_between_members_as_percent_of_their_mean_size": 73.1}, "CCSD(T) against ωB97M-V": {"on_each_member's_sign": {"agree": 3, "disagree": 0}, "on_each_pair's_order": {"agree": 2, "disagree": 0, "too_close_to_tell": 1}, "mean_difference": 3.37, "mean_absolute_difference_as_percent_of_the_mean_size": 43.0, "mean_absolute_difference_in_changes_between_members_as_percent_of_their_mean_size": 84.6}}}, {"quantity": "the product's shortest bond from the centre to that ligand, in Å", "methods_and_checks": ["B3LYP-D4 in C-PCM water, with no outer waters. Each species' form was chosen by ωB97M-V, allowing for outer waters, and so needn't be its lowest without them, or in another method."], "members": [{"member": "Ti", "note": "In [Ti(SO₃)(OH)₂(H₂O)₂].", "B3LYP-D4": 1.963}, {"member": "Zr", "note": "In [Zr(SO₃)(OH)₂(H₂O)₄].", "B3LYP-D4": 2.198}, {"member": "Hf", "note": "In [Hf(SO₃)(OH)₂(H₂O)₃].", "B3LYP-D4": 2.192}]}]}